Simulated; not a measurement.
{"property": "adsorption energy", "adsorbate": "SiH(NMe2)3", "adsorbate_name": "tris(dimethylamino)silane", "adsorbate_formula": "C6H19N3Si", "surface": "a free monolayer of WSe₂", "series": ["Adsorption of the dimethylaminosilanes on a free monolayer of WSe₂, changing the number of amino groups", "Adsorption of SiH(NMe2)3 on layered materials, changing the material"], "definition": "The energy of the slab with one adsorbate, less those of the relaxed clean slab and the free adsorbate, so that a negative one means binding. It has no zero-point, thermal or spin–orbit term.", "method": "Plane-wave PAW DFT, with a dipole correction and Gaussian smearing of 0.01 eV, extrapolated to none. r²SCAN+rVV10 relaxed the slabs at a cutoff of 570 eV with a shifted 2×2 mesh. rev-vdW-DF2, RPBE-D3, HSE06-D3 and ωB97M-V are self-consistent single points on those structures, at 510 eV (570 for ωB97M-V). D3 is the dftd3 library's, with zero damping for RPBE and Becke–Johnson damping for HSE06. The free adsorbate is in a box, at Γ, relaxed from a conformer that the learned potential OrbMol chose. The DFT code's cutoffs are the middle of a smooth edge, and its single points have its search for lower electronic states. The slab's runs have no spin, and that with the adsorbate was tested for a magnetic state.", "slab": "The sheet has the bulk crystal's lattice, and one atom is held so that it can't drift. Its cell has 32 Se and 16 W, and one adsorbate on one side, which is 0.66 per nm².", "search": "The learned potential PET-MAD with D3 and another learned potential proposed poses from 240 starts and 48 further moves. DFT took a few steps in 10 trials, and went on to relax 4. The search was for the whole molecule, and didn't look for its reactions, whose products may lie much lower. Starts were put in contact, so a barrier may lie between the gas and a structure here.", "known_errors": "Against 9 measured energies of hydrocarbons, N₂ and CO on graphite or graphene, r²SCAN+rVV10 passed our check. It missed them by 0.01 eV on average (3% of their mean), and changes between like cases by 0.02 eV (7%). The other methods' errors in the energies were 6% in rev-vdW-DF2 and 6% in RPBE-D3. None of those adsorbates had Si, so this case counts as unchecked. In 76 adsorptions of molecules on silicon and, less often, its oxide and nitride, mostly weak ones, the mean differences from our values corrected to CCSD(T) were 8% (0.05 eV) for r²SCAN+rVV10, 10% for rev-vdW-DF2, 12% for ωB97M-V, 15% for RPBE-D3 and 17% for HSE06-D3. In 70 random cases, two searches that were at least as thorough as this one differed by over 0.05 eV in five (by up to 1.2 eV, or about 50%), and in a sixth only one of them found a minimum with the molecule whole. So a lower structure is missed in a few per cent or more. In 25 cases, 1.3 to 2 times the area moved the energy by 0.02 eV on average (1%), and 0.19 at most. In 27 cases on nine crystalline faces, a slab half as thick again moved it by 0.01 eV on average (1%) and 0.08 at most, but on rutile TiO₂(110) the thickness moved it by up to 0.3 eV (12%).", "adsorption_energy_eV": {"r²SCAN+rVV10": -0.6, "rev-vdW-DF2": -0.56, "RPBE-D3": -0.73, "HSE06-D3": -0.96, "ωB97M-V": -0.74}, "agreement": "The 5 functionals agree on the sign. They span 0.40 eV, or 67% of r²SCAN+rVV10's value.", "log10_of_the_desorption_rate_per_s": {"about": "Only an estimate, which takes the binding energy for the barrier. Its prefactor of 1e16 per second is assumed, and could be off by two or three powers of ten. Each 0.1 eV of error in the energy is about another, and r²SCAN+rVV10 mostly binds too strongly, so the true rate is probably higher, and may lie outside the range. A reaction may come first.", "150 °C": {"r²SCAN+rVV10": 9, "range_over_the_functionals": [5, 9]}, "300 °C": {"r²SCAN+rVV10": 11, "range_over_the_functionals": [8, 11]}}, "in_r²SCAN+rVV10": {"geometry": {"about": "A bond here is a distance within 0.4 Å of the sum of two covalent radii, or 0.3 Å with H.", "binding": "No atom of it is within bonding distance of the surface, and it has no ordinary hydrogen bond.", "pair_that_comes_nearest_to_a_bond_ang": {"adsorbate H to surface Se": 2.91}, "height_of_its_lowest_Si_over_the_outermost_Se_ang": 3.51, "largest_move_in_the_slab_but_for_H_ang": {"Se": 0.01}, "shortest_distance_to_its_periodic_images_ang": 6.6}, "parts_of_the_energy_eV": {"straining_the_slab": 0.0, "straining_the_adsorbate": 0.02, "joining_the_two_in_those_shapes": -0.62}, "rVV10's_term_within_the_whole_eV": -0.5, "bader_charges_e": {"net_on_the_adsorbate's_atoms": -0.01}, "dipole_of_the_free_adsorbate_debye": 0.69, "shift_of_the_vacuum_level_on_adsorption_eV": -0.28, "structure": {"about": "In Å, from the slab's nearest atom, with z along the outward normal.", "cell_ang": [[13.2, 0.0, 0.0], [-6.6, 11.431, 0.0], [0.0, 0.0, 24.0]], "adsorbate": ["Si 2.25 1.32 3.51", "H 1.65 0.95 2.20", "C -0.28 2.45 3.67", "N 1.07 2.38 4.17", "C 1.24 3.06 5.44", "H -1.02 2.04 4.38", "H -0.37 1.89 2.73", "H -0.57 3.49 3.46", "H 2.28 2.97 5.78", "H 0.59 2.65 6.22", "H 1.01 4.13 5.35", "C 3.82 3.64 3.51", "N 3.73 2.19 3.53", "C 5.04 1.56 3.55", "H 2.83 4.08 3.41", "H 4.43 3.98 2.67", "H 4.28 4.03 4.43", "H 5.65 1.91 2.70", "H 4.94 0.48 3.47", "H 5.59 1.80 4.47", "C 3.24 -0.36 5.49", "N 2.58 -0.21 4.21", "C 2.00 -1.44 3.72", "H 3.65 0.60 5.82", "H 4.07 -1.08 5.43", "H 2.55 -0.71 6.27", "H 1.27 -1.86 4.42", "H 1.49 -1.26 2.77", "H 2.78 -2.20 3.55"], "nearest_atoms_of_the_slab": ["Se 0.00 0.00 0.00", "Se 3.31 0.00 0.00", "Se 1.65 2.87 0.00", "Se 4.95 2.86 -0.01", "Se -1.65 2.86 0.00", "Se 1.65 -2.86 0.00", "Se 3.30 5.72 0.00", "Se 6.60 0.00 0.00", "Se 6.60 5.72 0.00", "W 1.66 0.95 -1.66", "Se 8.25 2.86 0.00"]}}, "orbital_levels_from_the_vacuum_eV": {"about": "A thin slab's edges differ from a thick crystal's, and may be those of either face. An empty level within 1.2 eV of the vacuum is left out.", "r²SCAN+rVV10": {"clean_slab_over_the_whole_zone": {"highest_filled": -5.35, "lowest_empty": -3.65}, "free_adsorbate": {"highest_filled": -4.91}, "clean_slab_on_the_mesh": {"highest_filled": -5.4, "lowest_empty": -3.58}, "with_the_adsorbate_on_the_mesh": {"highest_filled": -4.76, "lowest_empty": -3.3, "shares_of_those_on_the_adsorbate": [1.0, 0.0]}}, "HSE06": {"clean_slab_over_the_whole_zone": {"highest_filled": -5.48, "lowest_empty": -3.44}, "free_adsorbate": {"highest_filled": -5.6}, "clean_slab_on_the_mesh": {"highest_filled": -5.54, "lowest_empty": -3.36}, "with_the_adsorbate_on_the_mesh": {"highest_filled": -5.29, "lowest_empty": -3.11, "shares_of_those_on_the_adsorbate": [0.01, 0.0]}}}, "runs_below": "They are those on the slab with its adsorbate, and any that ran out of memory. The references' had like inputs, and are left out with their warnings. The first steps were stopped after six on purpose, which the DFT code can call a failure.", "run_times": ["relaxations with a learned potential, and not DFT (77 atoms): 67 s on one shared H100.", "search for poses with the learned potential PET-MAD-S 1.6.0 and D3 (77 atoms): 1,131 s on 16 vCPUs (AMD EPYC).", "r²SCAN+rVV10 first steps from several poses in the DFT code, 3 runs (77 atoms): 481 to 1,101 s each on 8 vCPUs (AMD EPYC, Intel Xeon).", "r²SCAN+rVV10 relaxation, 3 runs (77 atoms): 76 to 175 s each on 8 vCPUs (AMD EPYC, Intel Xeon).", "r²SCAN+rVV10 single point, 2 runs (77 atoms): 436 to 759 s each on 16 vCPUs (AMD EPYC, Intel Xeon).", "rev-vdW-DF2 and RPBE single points (77 atoms): 152 s on 8 vCPUs (Intel Xeon).", "run in the DFT code that needed more memory, 2 runs: 1,156 to 2,720 s each on 8 vCPUs (Intel Xeon).", "HSE06 single point (77 atoms): 861 s on 16 vCPUs (AMD EPYC).", "ωB97M-V single point (77 atoms): 4,362 s on 16 vCPUs (AMD EPYC)."]}